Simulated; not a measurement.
{"formula": "YMgSn3", "space_group": "Pbcm", "property": "plasma frequency and Fermi velocity", "method": {"name": "r²SCAN", "program": "The DFT code and BoltzTraP2 26.3.1", "known_error": "In our tests on 28 metals, its plasma frequencies missed the measured ones by 13% in the median and were mostly too high, most of all in the magnets Fe and FeSn, at 1.7 and 2.6 times the measured."}, "notes": ["BoltzTraP2 interpolated the bands from 9702 irreducible k-points. The sums over the Fermi surface are at 300 K, without spin–orbit coupling. The plasma frequency is Drude's, unscreened. All electrons are taken to have one mean free path λ, which isn't calculated. Correlations that make electrons heavier are left out."], "structure": {"cell": {"a": 13.186, "b": 6.146, "c": 6.273}, "sites": [["Y", "4d", 0.1878, 0.0036, 0.25], ["Mg", "4c", 0.3892, 0.25, 0], ["Sn", "4c", 1.0004, 0.25, 0], ["Sn", "4d", 0.2339, 0.5047, 0.25], ["Sn", "4d", 0.4155, 0.7987, 0.25]], "relaxed_in": "r²SCAN", "starting_structure": "a calculated one from the Alexandria database"}, "values": {"plasma_frequency_eV": 4.24, "rms_fermi_velocity_1e5_m_per_s": 6.1, "resistivity_times_mean_free_path_1e-16_ohm_m2": 18.8, "lowest_plasma_frequency_eV": 3.21, "highest_plasma_frequency_eV": 4.89, "resistivity_times_mean_free_path_along_best_axis_1e-16_ohm_m2": 16.1, "resistivity_times_mean_free_path_along_worst_axis_1e-16_ohm_m2": 27.9}, "ground_state": {"method": "r²SCAN", "program": "dft", "energy_above_hull_meV_per_atom": 74, "magnetic_order": "none"}, "notes_on_the_results": {"notes": ["The plasma frequency is 4.89 eV along c, 4.43 along b and 3.21 along a, with a root mean square of 4.24. On their own k-mesh, these sums have 0.47 states per eV and atom at the Fermi level.", "The resistivity times λ is 16.1 × 10⁻¹⁶ Ω m² along c, 16.2 along b and 27.9 along a, with a harmonic mean of 18.8."]}, "run_times": {"this_property": ["r²SCAN single point with band energies, 21 runs (20 atoms, 100 k-points): from 17 s (bands at 40 k-points) to 2.8 min (bands at 1,386 k-points) on 16 vCPUs, summing to 31 min.", "BoltzTraP2, band interpolation and Boltzmann transport, 5 runs (20 atoms, 10 bands): from 4 s (40 irreducible k-points) to 18 s (1,276 irreducible k-points) on 4 vCPUs (Intel Xeon), summing to 39 s.", "BoltzTraP2, band interpolation and Boltzmann transport, 2 runs (20 atoms, 10 bands): 43 s (3,495 irreducible k-points) and 6.5 min (9,702 irreducible k-points) on 32 vCPUs (AMD EPYC).", "Together these used 12 vCPU-hours."]}}